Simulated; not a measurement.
{"series": "Ions by the loss of X from VX4, in the gas", "what_changes": "the ligand X", "about": "These values are gathered from the members' own records, and the series may have further members that aren't given here. A pair of members is compared in the methods that have both. The methods disagree on it if two put it in opposite orders, each by more than any stated margin, and it's otherwise too close to tell if one is within that margin. Signs are counted likewise. A percentage is null where the mean size is within the margin. Agreement between methods doesn't show that they're right.", "quantities": [{"quantity": "the threshold at 0 K of dissociative attachment, with the electron on what is lost, in eV", "methods_and_checks": ["A threshold is the least energy that an electron has to bring for the parts at rest, with no barrier or resonance calculated, and a negative one means that the step gives out energy. Single points in PySCF, in a triple-zeta basis with diffuse functions (quadruple zeta for CCSD(T)), on ωB97X-D3(BJ) structures, with a shared spin–orbit shift and, unless the value is vertical, zero-point energy. A member may never have been made. Each ion has the lowest form that any start reached. Other isomers weren't searched for, and may lie lower. Thresholds of attachment aren't checked against measurements."], "members": [{"member": "e⁻ + VH4 → VH3 + H⁻ (X = H)", "ωB97M-V": 0.86, "PBE0-D3(BJ)": 0.98, "r²SCAN-D4": 1.12, "B2GP-PLYP-D3(BJ)": 1.11, "CCSD(T)": 1.07}, {"member": "e⁻ + VMe4 → VMe3 + CH3⁻ (X = Me)", "ωB97M-V": 2.09, "PBE0-D3(BJ)": 2.25, "r²SCAN-D4": 2.47, "B2GP-PLYP-D3(BJ)": 2.39, "CCSD(T)": 2.36}, {"member": "e⁻ + VEt4 → VEt3 + C2H5⁻ (X = Et)", "note": "VEt3 has 2 further V–H contacts at a bonding distance (2.01, 2.02 Å).", "ωB97M-V": 2.15, "PBE0-D3(BJ)": 2.31, "r²SCAN-D4": 2.41, "B2GP-PLYP-D3(BJ)": 2.51}, {"member": "e⁻ + V(vinyl)4 → V(vinyl)3 + C2H3⁻ (X = vinyl, vinyl)", "note": "V(vinyl)3 has 2 further V–C contacts at a bonding distance (2.29, 2.31 Å) and 2 further V–H contacts at a bonding distance (2.00, 2.02 Å).", "ωB97M-V": 1.37, "PBE0-D3(BJ)": 1.64, "r²SCAN-D4": 1.76, "B2GP-PLYP-D3(BJ)": 1.87}, {"member": "e⁻ + VF4 → VF3 + F⁻ (X = F)", "note": "VF4 keeps 1 imaginary mode, of up to 88i cm⁻¹, which pushing the atoms that way didn't remove.", "ωB97M-V": 1.19, "PBE0-D3(BJ)": 1.33, "r²SCAN-D4": 1.77, "B2GP-PLYP-D3(BJ)": 1.29, "CCSD(T)": 1.34}, {"member": "e⁻ + VCl4 → VCl3 + Cl⁻ (X = Cl)", "note": "ωB97M-V is 0.42 eV from CCSD(T) for this value, so the main value is unsure. CCSD(T) is unsure, since its triples move it by 0.79 eV for this value.", "ωB97M-V": -0.75, "PBE0-D3(BJ)": -0.5, "r²SCAN-D4": -0.1, "B2GP-PLYP-D3(BJ)": -0.17, "CCSD(T)": -0.33}, {"member": "e⁻ + VBr4 → VBr3 + Br⁻ (X = Br)", "note": "ωB97M-V is 0.51 eV from CCSD(T) for this value, so the main value is unsure. CCSD(T) is unsure, since its triples move it by 0.90 eV for this value. Its own record has more doubts.", "ωB97M-V": -1.12, "PBE0-D3(BJ)": -0.83, "r²SCAN-D4": -0.45, "B2GP-PLYP-D3(BJ)": -0.18, "CCSD(T)": -0.61}, {"member": "e⁻ + VI4 → VI3 + I⁻ (X = I)", "note": "ωB97M-V is 0.62 eV from CCSD(T) for this value, so the main value is unsure. CCSD(T) is unsure, since its triples move it by 0.99 eV for this value. Its own record has more doubts.", "ωB97M-V": -1.54, "PBE0-D3(BJ)": -1.18, "r²SCAN-D4": -0.88, "CCSD(T)": -0.93}, {"member": "e⁻ + V(NCO)4 → V(NCO)3 + NCO⁻ (X = NCO, isocyanato)", "note": "ωB97M-V lies 0.31 eV outside the other functionals' range for this value, so the main value is unsure. In smaller compounds of transition metals where it did so, CCSD(T) usually lay towards the others. V(NCO)3 keeps 1 imaginary mode, of up to 252i cm⁻¹, which pushing the atoms that way didn't remove.", "ωB97M-V": -0.43, "PBE0-D3(BJ)": -0.12, "r²SCAN-D4": 0.29, "B2GP-PLYP-D3(BJ)": -0.02}, {"member": "e⁻ + V(NH2)4 → V(NH2)3 + NH2⁻ (X = NH2, amido)", "ωB97M-V": 2.49, "PBE0-D3(BJ)": 2.65, "r²SCAN-D4": 2.88, "B2GP-PLYP-D3(BJ)": 2.8, "CCSD(T)": 2.73}, {"member": "e⁻ + V(NHMe)4 → V(NHMe)3 + NHMe⁻ (X = NHMe, methylamido)", "ωB97M-V": 2.66, "PBE0-D3(BJ)": 2.79, "r²SCAN-D4": 2.99, "B2GP-PLYP-D3(BJ)": 3.07}, {"member": "e⁻ + V(NMe2)4 → V(NMe2)3 + NMe2⁻ (X = NMe2, dimethylamido)", "ωB97M-V": 2.42, "PBE0-D3(BJ)": 2.49, "r²SCAN-D4": 2.63, "B2GP-PLYP-D3(BJ)": 2.88}, {"member": "e⁻ + V(NEtMe)4 → V(NEtMe)3 + NEtMe⁻ (X = NEtMe, ethylmethylamido)", "ωB97M-V": 2.2, "PBE0-D3(BJ)": 2.29, "r²SCAN-D4": 2.43, "B2GP-PLYP-D3(BJ)": 2.7}, {"member": "e⁻ + V(OH)4 → V(OH)3 + OH⁻ (X = OH, hydroxo)", "ωB97M-V": 2.06, "PBE0-D3(BJ)": 2.24, "r²SCAN-D4": 2.57, "B2GP-PLYP-D3(BJ)": 2.27, "CCSD(T)": 2.26}, {"member": "e⁻ + V(OMe)4 → V(OMe)3 + OCH3⁻ (X = OMe, methoxo)", "ωB97M-V": 1.9, "PBE0-D3(BJ)": 1.98, "r²SCAN-D4": 2.34, "B2GP-PLYP-D3(BJ)": 2.22}, {"member": "e⁻ + V(SH)4 → V(SH)3 + SH⁻ (X = SH, sulfanyl)", "note": "ωB97M-V is 0.51 eV from CCSD(T) for this value, so the main value is unsure. CCSD(T) is unsure, since its triples move it by 0.79 eV for this value.", "ωB97M-V": 0.1, "PBE0-D3(BJ)": 0.37, "r²SCAN-D4": 0.67, "B2GP-PLYP-D3(BJ)": 0.89, "CCSD(T)": 0.6}, {"member": "e⁻ + V(SMe)4 → V(SMe)3 + SMe⁻ (X = SMe, methanethiolato)", "note": "V(SMe)3 has 2 further V–H contacts at a bonding distance (2.01, 2.02 Å). ωB97M-V lies 0.37 eV outside the other functionals' range for this value, so the main value is unsure. In smaller compounds of transition metals where it did so, CCSD(T) usually lay towards the others.", "ωB97M-V": 0.53, "PBE0-D3(BJ)": 0.9, "r²SCAN-D4": 1.2, "B2GP-PLYP-D3(BJ)": 1.48}]}, {"quantity": "the threshold at 0 K of dissociative ionisation, in eV", "methods_and_checks": ["A threshold is the least energy that an electron has to bring for the parts at rest, with no barrier or resonance calculated, and a negative one means that the step gives out energy. Single points in PySCF, in a triple-zeta basis with diffuse functions (quadruple zeta for CCSD(T)), on ωB97X-D3(BJ) structures, with a shared spin–orbit shift and, unless the value is vertical, zero-point energy. A member may never have been made. Each ion has the lowest form that any start reached. Other isomers weren't searched for, and may lie lower. The check that follows covers only the members that are marked as within it. On 16 measured thresholds of dissociative ionisation (of halomethanes, three hydrides and three carbonyls), ωB97M-V is off by a mean of 0.25 eV (2.1%), which passes the limit of 3% that was set beforehand, as do its trends."], "members": [{"member": "e⁻ + VH4 → VH3⁺ (rearranged) + H + 2 e⁻ (X = H)", "note": "VH3⁺ has 1 new H–H contact at a bonding distance (0.77 Å). So this value isn't comparable with an intact ion's.", "ωB97M-V": 8.49, "PBE0-D3(BJ)": 8.41, "r²SCAN-D4": 8.87, "B2GP-PLYP-D3(BJ)": 8.33, "CCSD(T)": 8.71}, {"member": "e⁻ + VMe4 → VMe3⁺ (rearranged) + CH3 + 2 e⁻ (X = Me)", "note": "VMe3⁺ has 2 new V–H contacts at a bonding distance (2.03, 2.05 Å) and 1 new C–C contact at a bonding distance (1.53 Å). So this value isn't comparable with an intact ion's. ωB97M-V is 0.40 eV from CCSD(T) for this value, so the main value is unsure. CCSD(T) is unsure, since its triples move it by 0.81 eV for this value.", "ωB97M-V": 8.65, "PBE0-D3(BJ)": 8.66, "r²SCAN-D4": 9.07, "B2GP-PLYP-D3(BJ)": 8.83, "CCSD(T)": 9.05}, {"member": "e⁻ + VEt4 → VEt3⁺ (rearranged) + C2H5 + 2 e⁻ (X = Et)", "note": "VEt3⁺ has 1 new V–C contact at a bonding distance (2.33 Å) and 1 new V–H contact at a bonding distance (1.92 Å). So this value isn't comparable with an intact ion's. In the reference determinant of B2GP-PLYP-D3(BJ), VEt3⁺ is a mixture of spins (⟨S²⟩ is 0.96, against 0.75 for a pure doublet), which makes B2GP-PLYP-D3(BJ) less sure.", "ωB97M-V": 8.26, "PBE0-D3(BJ)": 8.14, "r²SCAN-D4": 8.02, "B2GP-PLYP-D3(BJ)": 8.28}, {"member": "e⁻ + V(vinyl)4 → V(vinyl)3⁺ (rearranged) + C2H3 + 2 e⁻ (X = vinyl, vinyl)", "note": "V(vinyl)3⁺ has 1 new V–C contact at a bonding distance (2.23 Å) and 1 new V–H contact at a bonding distance (1.95 Å). So this value isn't comparable with an intact ion's.", "ωB97M-V": 8.7, "PBE0-D3(BJ)": 8.65, "r²SCAN-D4": 8.51, "B2GP-PLYP-D3(BJ)": 8.65}, {"member": "e⁻ + VF4 → VF3⁺ + F + 2 e⁻ (X = F)", "note": "VF4 keeps 1 imaginary mode, of up to 88i cm⁻¹, which pushing the atoms that way didn't remove.", "ωB97M-V": 14.73, "PBE0-D3(BJ)": 14.66, "r²SCAN-D4": 14.7, "B2GP-PLYP-D3(BJ)": 14.66, "CCSD(T)": 14.79}, {"member": "e⁻ + VBr4 → VBr3⁺ + Br + 2 e⁻ (X = Br)", "ωB97M-V": 11.31, "PBE0-D3(BJ)": 11.36, "r²SCAN-D4": 11.39, "B2GP-PLYP-D3(BJ)": 11.32, "CCSD(T)": 11.29}, {"member": "e⁻ + VI4 → VI3⁺ + I + 2 e⁻ (X = I)", "note": "The spin–orbit shift, which is only rough for a transition metal's ions, is 0.34 eV for this value. In the reference determinant of B2GP-PLYP-D3(BJ), VI3⁺ is a mixture of spins (⟨S²⟩ is 1.02, against 0.75 for a pure doublet), which makes B2GP-PLYP-D3(BJ) less sure.", "ωB97M-V": 10.17, "PBE0-D3(BJ)": 10.23, "r²SCAN-D4": 10.17, "B2GP-PLYP-D3(BJ)": 10.36, "CCSD(T)": 10.1}, {"member": "e⁻ + V(NCO)4 → V(NCO)3⁺ + NCO + 2 e⁻ (X = NCO, isocyanato)", "ωB97M-V": 11.79, "PBE0-D3(BJ)": 11.81, "r²SCAN-D4": 11.72, "B2GP-PLYP-D3(BJ)": 11.77}, {"member": "e⁻ + V(NH2)4 → V(NH2)3⁺ + NH2 + 2 e⁻ (X = NH2, amido)", "ωB97M-V": 10.2, "PBE0-D3(BJ)": 10.09, "r²SCAN-D4": 10.03, "B2GP-PLYP-D3(BJ)": 10.14, "CCSD(T)": 10.24}, {"member": "e⁻ + V(NHMe)4 → V(NHMe)3⁺ + NHMe + 2 e⁻ (X = NHMe, methylamido)", "ωB97M-V": 9.39, "PBE0-D3(BJ)": 9.24, "r²SCAN-D4": 9.1, "B2GP-PLYP-D3(BJ)": 9.29}, {"member": "e⁻ + V(NMe2)4 → V(NMe2)3⁺ + NMe2 + 2 e⁻ (X = NMe2, dimethylamido)", "note": "In the reference determinant of B2GP-PLYP-D3(BJ), V(NMe2)3⁺ is a mixture of spins (⟨S²⟩ is 1.17, against 0.75 for a pure doublet), which makes B2GP-PLYP-D3(BJ) less sure.", "ωB97M-V": 8.94, "PBE0-D3(BJ)": 8.77, "r²SCAN-D4": 8.63, "B2GP-PLYP-D3(BJ)": 9.13}, {"member": "e⁻ + V(NEtMe)4 → V(NEtMe)3⁺ (rearranged) + NEtMe + 2 e⁻ (X = NEtMe, ethylmethylamido)", "note": "V(NEtMe)3⁺ has 1 new V–C contact at a bonding distance (2.44 Å). So this value isn't comparable with an intact ion's. In the reference determinant of B2GP-PLYP-D3(BJ), V(NEtMe)3⁺ is a mixture of spins (⟨S²⟩ is 1.00, against 0.75 for a pure doublet), which makes B2GP-PLYP-D3(BJ) less sure.", "ωB97M-V": 8.6, "PBE0-D3(BJ)": 8.45, "r²SCAN-D4": 8.32, "B2GP-PLYP-D3(BJ)": 8.63}, {"member": "e⁻ + V(OH)4 → V(OH)3⁺ + OH + 2 e⁻ (X = OH, hydroxo)", "ωB97M-V": 11.49, "PBE0-D3(BJ)": 11.42, "r²SCAN-D4": 11.44, "B2GP-PLYP-D3(BJ)": 11.39, "CCSD(T)": 11.52}, {"member": "e⁻ + V(OMe)4 → V(OMe)3⁺ + OCH3 + 2 e⁻ (X = OMe, methoxo)", "ωB97M-V": 10.1, "PBE0-D3(BJ)": 9.94, "r²SCAN-D4": 9.92, "B2GP-PLYP-D3(BJ)": 9.94}, {"member": "e⁻ + V(SH)4 → V(SH)3⁺ + SH + 2 e⁻ (X = SH, sulfanyl)", "note": "In the reference determinant of CCSD(T), V(SH)3⁺ is a mixture of spins (⟨S²⟩ is 0.91, against 0.75 for a pure doublet), which makes CCSD(T) and B2GP-PLYP-D3(BJ) less sure.", "ωB97M-V": 10.8, "PBE0-D3(BJ)": 10.83, "r²SCAN-D4": 10.82, "B2GP-PLYP-D3(BJ)": 11.14, "CCSD(T)": 10.86}, {"member": "e⁻ + V(SMe)4 → V(SMe)3⁺ + SMe + 2 e⁻ (X = SMe, methanethiolato)", "note": "In the reference determinant of B2GP-PLYP-D3(BJ), V(SMe)3⁺ is a mixture of spins (⟨S²⟩ is 1.16, against 0.75 for a pure doublet), which makes B2GP-PLYP-D3(BJ) less sure.", "ωB97M-V": 9.79, "PBE0-D3(BJ)": 9.83, "r²SCAN-D4": 9.82, "B2GP-PLYP-D3(BJ)": 10.19}], "agreement": {"margin": 0.05, "all methods": {"on_each_member's_sign": {"agree": 16, "disagree": 0}, "on_each_pair's_order": {"agree": 107, "disagree": 6, "too_close_to_tell": 7}}, "PBE0-D3(BJ) against ωB97M-V": {"on_each_member's_sign": {"agree": 16, "disagree": 0}, "on_each_pair's_order": {"agree": 116, "disagree": 0, "too_close_to_tell": 4}, "mean_difference": -0.0575, "mean_absolute_difference_as_percent_of_the_mean_size": 0.8, "mean_absolute_difference_in_changes_between_members_as_percent_of_their_mean_size": 5.3}, "r²SCAN-D4 against ωB97M-V": {"on_each_member's_sign": {"agree": 16, "disagree": 0}, "on_each_pair's_order": {"agree": 111, "disagree": 4, "too_close_to_tell": 5}, "mean_difference": -0.055, "mean_absolute_difference_as_percent_of_the_mean_size": 1.7, "mean_absolute_difference_in_changes_between_members_as_percent_of_their_mean_size": 13.2}, "B2GP-PLYP-D3(BJ) against ωB97M-V": {"on_each_member's_sign": {"agree": 16, "disagree": 0}, "on_each_pair's_order": {"agree": 113, "disagree": 1, "too_close_to_tell": 6}, "mean_difference": 0.04, "mean_absolute_difference_as_percent_of_the_mean_size": 1.3, "mean_absolute_difference_in_changes_between_members_as_percent_of_their_mean_size": 10.6}, "CCSD(T) against ωB97M-V": {"on_each_member's_sign": {"agree": 8, "disagree": 0}, "on_each_pair's_order": {"agree": 27, "disagree": 0, "too_close_to_tell": 1}, "mean_difference": 0.09, "mean_absolute_difference_as_percent_of_the_mean_size": 1.0, "mean_absolute_difference_in_changes_between_members_as_percent_of_their_mean_size": 7.4}}}, {"quantity": "the threshold at 0 K of dissociative attachment, with the electron on what remains, in eV", "methods_and_checks": ["A threshold is the least energy that an electron has to bring for the parts at rest, with no barrier or resonance calculated, and a negative one means that the step gives out energy. Single points in PySCF, in a triple-zeta basis with diffuse functions (quadruple zeta for CCSD(T)), on ωB97X-D3(BJ) structures, with a shared spin–orbit shift and, unless the value is vertical, zero-point energy. A member may never have been made. Each ion has the lowest form that any start reached. Other isomers weren't searched for, and may lie lower. Thresholds of attachment aren't checked against measurements."], "members": [{"member": "e⁻ + VH4 → VH3⁻ + H (X = H)", "ωB97M-V": 0.09, "PBE0-D3(BJ)": 0.06, "r²SCAN-D4": 0.38, "B2GP-PLYP-D3(BJ)": 0.19, "CCSD(T)": 0.31}, {"member": "e⁻ + VMe4 → VMe3⁻ + CH3 (X = Me)", "ωB97M-V": 1.05, "PBE0-D3(BJ)": 1.13, "r²SCAN-D4": 1.34, "B2GP-PLYP-D3(BJ)": 1.31, "CCSD(T)": 1.29}, {"member": "e⁻ + VEt4 → VEt3⁻ (rearranged) + C2H5 (X = Et)", "note": "VEt3⁻ has 2 stretched or broken V–H bonds (3.26, 3.27 Å). So this value isn't comparable with an intact ion's.", "ωB97M-V": 1.04, "PBE0-D3(BJ)": 1.11, "r²SCAN-D4": 1.29, "B2GP-PLYP-D3(BJ)": 1.39}, {"member": "e⁻ + V(vinyl)4 → V(vinyl)3⁻ (rearranged) + C2H3 (X = vinyl, vinyl)", "note": "V(vinyl)3⁻ has 2 stretched or broken V–H bonds (3.18 Å). So this value isn't comparable with an intact ion's.", "ωB97M-V": 0.86, "PBE0-D3(BJ)": 0.98, "r²SCAN-D4": 1.17, "B2GP-PLYP-D3(BJ)": 1.34}, {"member": "e⁻ + VF4 → VF3⁻ + F (X = F)", "note": "CCSD(T) is unsure, since its triples move it by 0.85 eV for this value. VF4 keeps 1 imaginary mode, of up to 88i cm⁻¹, which pushing the atoms that way didn't remove.", "ωB97M-V": 2.73, "PBE0-D3(BJ)": 2.8, "r²SCAN-D4": 3.53, "B2GP-PLYP-D3(BJ)": 2.87, "CCSD(T)": 2.95}, {"member": "e⁻ + VBr4 → VBr3⁻ + Br (X = Br)", "note": "ωB97M-V is 0.80 eV from CCSD(T) for this value, so the main value is unsure. CCSD(T) is unsure, since its triples move it by 1.47 eV for this value.", "ωB97M-V": -1.23, "PBE0-D3(BJ)": -0.66, "r²SCAN-D4": 0.04, "B2GP-PLYP-D3(BJ)": -0.14, "CCSD(T)": -0.43}, {"member": "e⁻ + VI4 → VI3⁻ + I (X = I)", "note": "ωB97M-V is 1.00 eV from CCSD(T) for this value, so the main value is unsure. CCSD(T) is unsure, since its triples move it by 1.64 eV for this value.", "ωB97M-V": -2.28, "PBE0-D3(BJ)": -1.57, "r²SCAN-D4": -0.97, "B2GP-PLYP-D3(BJ)": -0.73, "CCSD(T)": -1.28}, {"member": "e⁻ + V(NCO)4 → V(NCO)3⁻ + NCO (X = NCO, isocyanato)", "note": "ωB97M-V lies 0.44 eV outside the other functionals' range for this value, so the main value is unsure. In smaller compounds of transition metals where it did so, CCSD(T) usually lay towards the others.", "ωB97M-V": -0.07, "PBE0-D3(BJ)": 0.37, "r²SCAN-D4": 0.97, "B2GP-PLYP-D3(BJ)": 0.54}, {"member": "e⁻ + V(NH2)4 → V(NH2)3⁻ + NH2 (X = NH2, amido)", "note": "CCSD(T) is unsure, since its triples move it by 0.78 eV for this value.", "ωB97M-V": 2.65, "PBE0-D3(BJ)": 2.75, "r²SCAN-D4": 3.11, "B2GP-PLYP-D3(BJ)": 2.97, "CCSD(T)": 2.98}, {"member": "e⁻ + V(NHMe)4 → V(NHMe)3⁻ + NHMe (X = NHMe, methylamido)", "ωB97M-V": 2.57, "PBE0-D3(BJ)": 2.66, "r²SCAN-D4": 2.99, "B2GP-PLYP-D3(BJ)": 3.07}, {"member": "e⁻ + V(NMe2)4 → V(NMe2)3⁻ + NMe2 (X = NMe2, dimethylamido)", "ωB97M-V": 2.24, "PBE0-D3(BJ)": 2.31, "r²SCAN-D4": 2.64, "B2GP-PLYP-D3(BJ)": 2.87}, {"member": "e⁻ + V(NEtMe)4 → V(NEtMe)3⁻ + NEtMe (X = NEtMe, ethylmethylamido)", "ωB97M-V": 2.05, "PBE0-D3(BJ)": 2.14, "r²SCAN-D4": 2.47, "B2GP-PLYP-D3(BJ)": 2.72}, {"member": "e⁻ + V(OH)4 → V(OH)3⁻ + OH (X = OH, hydroxo)", "note": "CCSD(T) is unsure, since its triples move it by 0.75 eV for this value.", "ωB97M-V": 2.9, "PBE0-D3(BJ)": 2.94, "r²SCAN-D4": 3.43, "B2GP-PLYP-D3(BJ)": 3.12, "CCSD(T)": 3.18}, {"member": "e⁻ + V(OMe)4 → V(OMe)3⁻ + OCH3 (X = OMe, methoxo)", "ωB97M-V": 2.55, "PBE0-D3(BJ)": 2.6, "r²SCAN-D4": 3.12, "B2GP-PLYP-D3(BJ)": 3.05}, {"member": "e⁻ + V(SH)4 → V(SH)3⁻ + SH (X = SH, sulfanyl)", "note": "ωB97M-V is 0.72 eV from CCSD(T) for this value, so the main value is unsure. CCSD(T) is unsure, since its triples move it by 1.33 eV for this value.", "ωB97M-V": -0.24, "PBE0-D3(BJ)": 0.17, "r²SCAN-D4": 0.74, "B2GP-PLYP-D3(BJ)": 0.71, "CCSD(T)": 0.48}, {"member": "e⁻ + V(SMe)4 → V(SMe)3⁻ (rearranged) + SMe (X = SMe, methanethiolato)", "note": "V(SMe)3⁻ has 2 stretched or broken V–H bonds (3.06, 3.07 Å). So this value isn't comparable with an intact ion's. ωB97M-V lies 0.41 eV outside the other functionals' range for this value, so the main value is unsure. In smaller compounds of transition metals where it did so, CCSD(T) usually lay towards the others.", "ωB97M-V": 0.32, "PBE0-D3(BJ)": 0.73, "r²SCAN-D4": 1.28, "B2GP-PLYP-D3(BJ)": 1.45}], "agreement": {"margin": 0.05, "all methods": {"on_each_member's_sign": {"agree": 13, "disagree": 2, "too_close_to_tell": 1}, "on_each_pair's_order": {"agree": 102, "disagree": 13, "too_close_to_tell": 5}}, "PBE0-D3(BJ) against ωB97M-V": {"on_each_member's_sign": {"agree": 14, "disagree": 2}, "on_each_pair's_order": {"agree": 115, "disagree": 2, "too_close_to_tell": 3}, "mean_difference": 0.206, "mean_absolute_difference_as_percent_of_the_mean_size": 13.5, "mean_absolute_difference_in_changes_between_members_as_percent_of_their_mean_size": 13.0}, "r²SCAN-D4 against ωB97M-V": {"on_each_member's_sign": {"agree": 13, "disagree": 2, "too_close_to_tell": 1}, "on_each_pair's_order": {"agree": 112, "disagree": 4, "too_close_to_tell": 4}, "mean_difference": 0.644, "mean_absolute_difference_as_percent_of_the_mean_size": 41.4, "mean_absolute_difference_in_changes_between_members_as_percent_of_their_mean_size": 22.9}, "B2GP-PLYP-D3(BJ) against ωB97M-V": {"on_each_member's_sign": {"agree": 14, "disagree": 2}, "on_each_pair's_order": {"agree": 103, "disagree": 11, "too_close_to_tell": 6}, "mean_difference": 0.594, "mean_absolute_difference_as_percent_of_the_mean_size": 38.2, "mean_absolute_difference_in_changes_between_members_as_percent_of_their_mean_size": 25.4}, "CCSD(T) against ωB97M-V": {"on_each_member's_sign": {"agree": 7, "disagree": 1}, "on_each_pair's_order": {"agree": 26, "disagree": 1, "too_close_to_tell": 1}, "mean_difference": 0.476, "mean_absolute_difference_as_percent_of_the_mean_size": 28.9, "mean_absolute_difference_in_changes_between_members_as_percent_of_their_mean_size": 15.0}}}]}